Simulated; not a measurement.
{"formula": "Ba4Ga4SnSe12", "space_group": "P-42_1c", "property": "a calculation that gave no result", "of": "an insulator's quasiparticle gap, as photoemission measures it", "method": {"name": "G₀W₀, starting from the crystal as relaxed in r²SCAN+rVV10", "program": "dft", "settings": {"start": "PBE"}, "in_general": "One step of many-body perturbation theory corrects a starting functional's band edges for screened exchange and correlation. Excitons, phonons and spin–orbit coupling, which usually lower absorption edges, are left out. Started from r²SCAN it averaged 0.1 eV above 24 simple solids' measured gaps, and started from HSE06 0.3, scattering by 0.2. From r²SCAN, shallow filled d levels left gaps too narrow, by 1.4 eV in CuCl and 0.5 in ZnO, probably partly because our basis is incomplete. The DFT code calculates the quasiparticle levels. Our own scripts extrapolate them in plane waves and k-points, interpolate the corrections onto the crystal's denser bands, and for heavy atoms may estimate spin–orbit coupling from its effect in r²SCAN."}, "notes": ["Its times may leave out other runs that it had begun."], "structure": {"cell": {"a": 13.663, "c": 6.487}, "sites": [["Ba", "8e", 0.0207, 0.3062, 0.4534], ["Ga", "8e", 0.1431, 0.7556, 0.9477], ["Sn", "2a", 0, 0, 0], ["Se", "8e", 0.0138, 0.6417, 0.9559], ["Se", "8e", 0.0919, 0.8947, 0.7422], ["Se", "8e", 0.1961, 0.794, 0.2924]], "relaxed_in": "r²SCAN+rVV10", "starting_structure": "a measured one from the Crystallography Open Database"}, "notes_on_the_results": {"notes": ["GW on this cell needed more memory than we give it."]}, "run_times": {"this_calculation": ["G₀W₀@PBE quasiparticle energies with their ground state, out of memory, 2 runs (42 atoms, 2 k-points): 6 s (260 eV screening cutoff) and 9 s (220 eV screening cutoff) on 60 vCPUs (AMD EPYC)."]}}